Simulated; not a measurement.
{"formula": "Nb2Fe3Zn", "space_group": "R-3m", "property": "magnetic moments under pressure", "method": {"name": "r²SCAN, from cells of slightly less and more volume with the shape and atoms relaxed, at 0 K", "program": "dft", "known_error": "In our tests of r²SCAN on three strongly magnetic metals, the net moment's fall with pressure was within 12% of the measured one in two of them, but three times too small in YFe₂, and in 29 crystals whose d ln m/d ln V was 1 or more, another meta-GGA found no magnetic order in half, and typically differed by a factor of two in the rest."}, "notes": ["The remaining notes are on the crystal's structure and ground state.", "r²SCAN puts the magnetic metals Cr, Fe and Co too low in energy beside many of their compounds, so one that has been made can seem unstable, most of all where that element is among its competing phases.", "r²SCAN can give a metal moments that are too large, or that the real one lacks, and can choose the wrong order."], "structure": {"cell": {"a": 4.851, "c": 12.181}, "sites": [["Nb", "6c", 0, 0, 0.3747], ["Fe", "9d", 0.5, 0, 0.5], ["Zn", "3a", 0, 0, 0]], "relaxed_in": "r²SCAN", "starting_structure": "a calculated one from the Alexandria database"}, "values": {"log_moment_slope_with_log_volume": 1.48, "hydrostatic_bulk_modulus_GPa": 167}, "ground_state": {"method": "r²SCAN", "program": "dft", "energy_above_hull_meV_per_atom": 31, "magnetic_order": "antiferromagnetic"}, "notes_on_the_results": {"notes": ["With 2% less and more volume (steps of 0.02 in ln V), and the shape and atoms relaxed, in the same magnetic order, the pressure changes by +3.50 and −3.19 GPa, which is a bulk modulus of 167 GPa. Each 1% of volume changes a by 0.33% and c by 0.35%.", "The integral of the spin density's size, which is 1.46 μB per atom, changes by −2.99% when squeezed and by +2.93% when stretched, so d ln m/d ln V is 1.48."]}, "run_times": {"this_property": ["r²SCAN relaxation in a fixed cell, 5 runs (12 atoms, 500 k-points, spin-polarised): from 7 s (1 step) to 38 s (3 steps) on 16 vCPUs, summing to 92 s."]}}